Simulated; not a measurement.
{"formula": "ErFe2B2", "space_group": "I4/mmm", "property": "electric field gradients and quadrupole couplings", "method": {"name": "r²SCAN", "program": "our DFT code", "known_error": "In our tests on 74 crystals, none a known magnet or with a U, 83 quadrupole couplings lay typically 10% from the measured ones, but small ones can be far off, and in four salts with nearly degenerate d orbitals Fe's Mössbauer splittings were mostly 1.6 to 3 times too large."}, "notes": ["The gradients are for atoms at rest. Vzz is the tensor's principal value of largest size. A coupling is the size of eQVzz/h, for the isotope's tabulated quadrupole moment Q (Stone, IAEA, INDC(NDS)-0833, 2021).", "The gradients are those of the magnetic state, whose order, uneven filling of the orbitals or slight distortion can give a site a gradient or an asymmetry that the structure's symmetry forbids. Where it makes a site's atoms differ, the largest is given. An NQR line leaves out the hyperfine field of that order, which would split it.", "In our tests on five metals of lanthanides with 4f in the core, each relaxed in both codes, our DFT code's and VASP's gradients at atoms other than the lanthanide and Pt differed by up to a quarter, and small ones and their asymmetries by more.", "Any hyperfine field from the 4f moments of Er is left out.", "The remaining notes are on the crystal's structure and ground state.", "Er is calculated as trivalent, with its 4f electrons held in the core, so their moment and levels are left out. Its PAW file is pslibrary's, regenerated with an added f projector that was set by agreement with VASP.", "r²SCAN puts the magnetic metals Cr, Fe and Co too low in energy beside many of their compounds, so one that has been made can seem unstable, most of all where that element is among its competing phases.", "r²SCAN can give a metal moments that are too large, or that the real one lacks, and can choose the wrong order."], "caution": "Some of these results are doubtful; see the notes after them.", "structure": {"cell": {"a": 3.46, "c": 9.474}, "sites": [["Er", "2a", 0, 0, 0], ["Fe", "4d", 0, 0.5, 0.25], ["B", "4e", 0, 0, 0.386]], "relaxed_in": "r²SCAN", "starting_structure": "a measured one from the Crystallography Open Database"}, "values": {"sites": {"Er": {"Vzz_1e21_V_per_m2": null}, "Fe": {"Vzz_1e21_V_per_m2": -1.43, "asymmetry": 0.0}, "B": {"Vzz_1e21_V_per_m2": 0.36, "asymmetry": 0.0, "Vzz_axis": "along c (towards a neighbouring B)", "isotope": "11B", "quadrupole_coupling_size_MHz": 0.354, "highest_NQR_line_MHz": 0.177}}}, "ground_state": {"method": "r²SCAN", "program": "our DFT code", "energy_above_hull_meV_per_atom": 46, "magnetic_order_without_4f_moments": "ferromagnetic"}, "notes_on_the_results": {"notes": ["In 10²¹ V/m², Vzz comes out as −12.9 (asymmetry 0.00) at Er. That isn't given as a value, since the 4f electrons are frozen as a round shell, which leaves out their own gradient.", "By Löwdin's projections, B's p orbital along the axis of Vzz holds 0.87 electrons, and the two across it 0.93 each on average. These counts move charge from anions to cations, so they compare only between sites with like neighbours, and to about 0.03 electron. In our tests an imbalance of under 0.2 electron followed the gradient poorly.", "At Fe, a coarser mesh of k-points may change the gradient by up to a quarter, or by 0.04 × 10²¹ V/m² where it is small."]}, "run_times": {"this_property": ["Our DFT code, r²SCAN single point with electric field gradients, 2 runs (5 atoms, spin-polarised): 23 s (3,888 k-points) and 24 s (6,912 k-points) on 16 vCPUs (AMD EPYC).", "Our DFT code, r²SCAN single point (5 atoms, 1,568 k-points, spin-polarised): 50 s on 4 vCPUs (AMD EPYC).", "Together these used 16 vCPU-minutes."]}}